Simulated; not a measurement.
{"formula": "Sc6PdBi2", "space_group": "P-62m", "property": "Bader charges", "method": {"name": "r²SCAN, with Bader's analysis of the density", "program": "our DFT code", "known_error": "In our tests on over 100 crystals, our DFT code's and VASP's mean charges of an element differed by 0.01 e in the median, and by about 0.3 e at most, in perchlorates, where our DFT code's match a calculation with all the electrons."}, "notes": ["A Bader charge is not an oxidation state: in a salt it's usually smaller, and in an alloy it also counts how the atoms share the space.", "Our own script averages the atoms' charges, and gives any maximum of the density on a bond between two like atoms of a non-metal or metalloid to those atoms.", "Electrons between the atoms, as in an electride, count as an atom's unless the density has a maximum there.", "The values leave out spin–orbit coupling.", "The remaining notes are on the crystal's structure and ground state.", "r²SCAN can give a metal moments that are too large, or that the real one lacks, and can choose the wrong order."], "structure": {"cell": {"a": 7.859, "c": 3.956}, "sites": [["Sc", "3f", 0.3966, 0, 0], ["Sc", "3g", 0.7605, 0, 0.5], ["Pd", "1a", 0, 0, 0], ["Bi", "2d", "1/3", "2/3", 0.5]], "relaxed_in": "r²SCAN", "starting_structure": "a calculated one from the Alexandria database"}, "values": {"mean_charges_e": {"Sc": 1.29, "Pd": -3.38, "Bi": -2.17}, "mean_basin_volumes_Å3": {"Sc": 14.6, "Pd": 39.6, "Bi": 42.2}}, "ground_state": {"method": "r²SCAN", "program": "our DFT code", "energy_above_hull_meV_per_atom": 23, "magnetic_order": "ferromagnetic"}, "run_times": {"this_property": ["Our DFT code, r²SCAN single point with Bader charges (9 atoms, 624 k-points, spin-polarised): 46 s on 16 vCPUs (AMD EPYC)."]}}